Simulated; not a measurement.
{"formula": "Mn5Ti3O16", "space_group": "Cm", "property": "magnetic ground state among collinear orders", "method": {"name": "r²SCAN+U (U = 1.7 eV on Mn and 1.4 eV on Ti)", "program": "dft", "known_error": "On oxides and halides with a U in our tests, it told rightly whether a magnet has a net moment or is an antiferromagnet in 158 of 184, missed measured ordered moments by 0.3 μB on average, and gave an order to 10 of 11 that really have none. Its competing phases and elements may have used any of our builds. Put on one zero, their energies agreed within 0.13 meV per atom in nine of ten, but about one magnetic run in fifty ended in another state."}, "notes": ["The moments are spins alone, and a site's is that within a sphere whose radius is about 0.4 of its atom's shortest bond.", "A label such as Mn1 counts that element's sites, in the structure's order.", "In our tests on oxides, the gap in r²SCAN with a U missed measured ones by 0.5 eV on average, and was about as often too wide as too narrow."], "caution": "Some of these results are doubtful; see the notes after them.", "structure": {"cell": {"a": 10.016, "b": 5.795, "c": 8.722, "beta": 90.96}, "sites": [["Mn", "2a", 0, 0, 0], ["Mn", "2a", 0.1599, 0, 0.2735], ["Mn", "2a", 0.4955, 0, 0.7703], ["Mn", "4b", 0.4156, 0.2481, 0.4992], ["Ti", "2a", 0.6679, 0, 0.4927], ["Ti", "4b", 0.2501, 0.2502, 0.9955], ["O", "2a", 0.1579, 0, 0.8862], ["O", "2a", 0.3028, 0, 0.1362], ["O", "2a", 0.3522, 0, 0.6263], ["O", "2a", 0.4908, 0, 0.3889], ["O", "2a", 0.6554, 0, 0.892], ["O", "2a", 0.8349, 0, 0.1049], ["O", "2a", 0.8358, 0, 0.6048], ["O", "2a", 0.9964, 0, 0.3928], ["O", "4b", 0.0649, 0.284, 0.6319], ["O", "4b", 0.0869, 0.2114, 0.1319], ["O", "4b", 0.244, 0.2436, 0.3912], ["O", "4b", 0.415, 0.2435, 0.8907]], "relaxed_in": "r²SCAN+U (U = 1.7 eV on Mn and 1.4 eV on Ti)", "starting_structure": "a calculated one from the Alexandria database"}, "values": {"magnetic_order": "ferrimagnetic", "kind_of_order_is_decided_in_this_method": true, "net_moment_μB_per_formula_unit": 3.0, "magnetisation_T": 0.14, "site_moments_μB": {"Mn1": -2.59, "Mn2": -2.63, "Mn3": 2.65, "Mn4": 2.63, "O2": 0.04, "O3": -0.11, "O9": -0.07, "O10": 0.06}, "list_of_orders": [{"order": "spins opposed in none of the Mn1–Mn2 pairs at 2.85 Å, all of the Mn2–Mn4 pairs at 3.49 Å, all at 3.51 Å and none of the Mn1–Mn3 pairs at 3.53 Å", "energy_meV_per_magnetic_atom": -2.4}, {"order": "the ground state's order (spins opposed in none of the Mn1–Mn2 pairs at 2.85 Å, all of the Mn2–Mn4 pairs at 3.49 Å, all at 3.51 Å and all of the Mn1–Mn3 pairs at 3.53 Å)", "energy_meV_per_magnetic_atom": -2.2}, {"order": "spins opposed in none of the Mn1–Mn2 pairs at 2.85 Å, none of the Mn2–Mn4 pairs at 3.49 Å, all at 3.51 Å and all of the Mn1–Mn3 pairs at 3.53 Å", "energy_meV_per_magnetic_atom": -1.6}, {"order": "spins opposed in all of the Mn1–Mn2 pairs at 2.85 Å, all of the Mn2–Mn4 pairs at 3.49 Å, all at 3.51 Å and all of the Mn1–Mn3 pairs at 3.53 Å", "energy_meV_per_magnetic_atom": -1.3}, {"order": "parallel spins", "energy_meV_per_magnetic_atom": 0}]}, "ground_state": {"method": "r²SCAN+U", "program": "dft", "energy_above_hull_meV_per_atom": 86}, "notes_on_the_results": {"notes": ["By their coarse meshes of k-points, the list's energies can be several meV off.", "Spins are parallel out to 2.92 Å, and opposed in all of the Mn2–Mn4 pairs at 3.49 Å and in all at 3.51 Å.", "This is the lowest state found from 38 collinear starts. The list's distances and energies, per Mn, are from rougher runs with fewer k-points, on the structure relaxed from parallel spins. With the two compared states relaxed and with the full k-points, this state lies 2.7 meV per Mn below parallel spins. The order that is lowest in the list has no final run to set against this one, so the pattern of the opposed spins is in doubt. The list leaves out further states, from −1.4 up."]}}